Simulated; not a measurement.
{"formula": "BaCa3Rh", "space_group": "Pmma", "property": "orbital make-up of the electronic states", "method": {"name": "r²SCAN, with Löwdin's projections of the states", "program": "our DFT code", "known_error": "In our tests on 61 crystals, our DFT code and VASP agreed within 0.05 eV on a centre and 1 point on a share nine times in ten, but another choice of orbitals often changes a share by 10 to 60% of itself, and typically moves a centre by 0.1 eV, or by 0.3 for an early metal's d and 0.7 for a metal's p."}, "notes": ["Our DFT code projects the states on free atoms' orbitals, made orthogonal by Löwdin's method, and our own script averages over energy, so counts and shares are approximate.", "The remaining notes are on the crystal's structure and ground state.", "r²SCAN can give a metal moments that are too large, or that the real one lacks, and can choose the wrong order."], "caution": "Some of these results are doubtful; see the notes after them.", "structure": {"cell": {"a": 6.469, "b": 8.379, "c": 7.082}, "sites": [["Ba", "2e", 0.25, 0, 0.3012], ["Ca", "2f", 0.25, 0.5, 0.3224], ["Ca", "4k", 0.25, 0.2725, 0.8294], ["Rh", "2b", 0, 0.5, 0]], "relaxed_in": "r²SCAN", "starting_structure": "a calculated one from the Alexandria database"}, "values": {"filled_shells": null, "shares_at_the_fermi_level_percent": null}, "ground_state": {"method": "r²SCAN", "program": "our DFT code", "energy_above_hull_meV_per_atom": 17, "magnetic_order": "ferromagnetic"}, "notes_on_the_results": {"notes": ["A run for this analysis departs from the ground state's: a moment differs by 0.61 μB. So one of the two isn't converged, or they are in different states. For that reason its figures, which follow, don't count as the crystal's values. Filled states per atom, of the shells that this analysis covers, with their centre, and in brackets their mean energies around the 10% and the 90% mark: Ba 5p, 6.0 electrons at −14.65 eV (−14.75 to −14.54); Rh 4d, 9.1 electrons at −1.91 eV (−2.45 to −1.24). Energies are from the Fermi level, and states are counted down to −12 eV, or −17 for Ba 5p. A shell may have gaps between its marks, and a little weight in a distant band can pull either one far out.", "A run for this analysis departs from the ground state's: a moment differs by 0.61 μB. So one of the two isn't converged, or they are in different states. For that reason its figures, which follow, don't count as the crystal's values. States at the Fermi level, per eV and per atom of each element: Ba 5d 1.024, Ca 3d 0.300 and Rh 4d 0.072. So the states there are 38% Ba 5d, 33% Ca 3d, 3% Rh 4d and 27% in other orbitals. The d shells of Ba and Ca are wide enough to take in part of their neighbours' states, so their shares can be too high. All the states, of both spins, per eV and atom: 0.544 at the Fermi level. Below it they average 0.784 over 0.3 eV and 0.799 over 1.5 eV, and above it 0.765 and 0.948. Within 1.5 eV of the Fermi level, and averaged over about 0.1 eV, that density is highest (1.50) at +1.40 eV. It is lowest (0.51) at the lower end of that range."]}, "run_times": {"this_property": ["Our DFT code, r²SCAN single point with density of states, 8 runs (10 atoms, 800-point k-mesh for the density of states, spin-polarised): from 1.9 min (150 k-points) to 5.0 min (504 k-points) on 16 vCPUs (Intel Xeon), summing to 25 min.", "Of these, the runs added for the analysis of the shells (methods run: r²SCAN) used 3.4 vCPU-hours.", "Of these, the runs added for the analysis of the Fermi level (methods run: r²SCAN) used 3.4 vCPU-hours.", "A calculation may also rest on runs that weren't added for it."]}}